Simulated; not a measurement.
{"formula": "Sc2PdCu", "space_group": "Fm-3m", "property": "relaxed structure and formation energy", "method": {"name": "r²SCAN", "program": "dft", "known_error": "On alloys and other crystals with few anions or none in our tests, it missed measured formation enthalpies by 0.05 eV per atom and volumes by 1.5% on average. Its competing phases and elements may have used any of our builds. Put on one zero, their energies agreed within 0.13 meV per atom in nine of ten, but about one magnetic run in fifty ended in another state."}, "notes": ["A learned potential took the relaxation's first steps, and DFT finished it. No distortion of lower symmetry was looked for, except any that an order of spins or orbitals brings, so the crystal may be unstable against one.", "The hull is built from a list of measured and predicted phases of these elements, in the same method. Most of those were relaxed by a learned potential and then loosely by DFT, which in a few left the potential's cell as it was.", "In our tests the cohesive energies of 22 transition metals missed by 0.4 eV per atom on average, and a compound carries its elements' errors in proportion.", "The states at the Fermi level are averaged over about 0.1 eV.", "The formation energy is relative to hcp Sc (ferromagnetic in r²SCAN, unlike the real metal; the moments lower that metal by about 40 meV per Sc atom), fcc Pd (ferromagnetic in r²SCAN, unlike the real metal; the moments lower that metal by about 10 meV per Pd atom) and fcc Cu.", "The relaxed crystal is itself among the listed phases, one from the Materials Project."], "caution": "Some of these results are doubtful; see the notes after them.", "values": {"formation_energy_eV_per_atom": -0.585, "energy_above_hull_meV_per_atom": 4, "cohesive_energy_eV_per_atom": 4.6, "band_gap_eV": 0.0, "states_at_fermi_level_per_eV_per_atom": 0.68, "unenhanced_sommerfeld_coefficient_mJ_per_K2_per_mol_of_atoms": 1.61, "density_g_per_cm3": 6.18, "volume_Å3_per_atom": 17.46, "magnetic_order": "none", "dimensions_of_bonding": 3, "is_polar": false, "nearest_neighbours_Å": {"Sc–Cu": 2.83, "Sc–Pd": 2.83}, "neighbours": {"Sc": "4 Pd at 2.83 Å, 4 Cu at 2.83 Å and 6 Sc at 3.27 Å", "Pd": "8 Sc at 2.83 Å and 6 Cu at 3.27 Å", "Cu": "8 Sc at 2.83 Å and 6 Pd at 3.27 Å"}, "lowest_mixture_of_other_formulas": [{"formula": "Sc4Pd3Cu", "space_group": "P4/mmm", "share_of_atoms": 0.571, "formation_energy_eV_per_atom": -0.749, "structure_is_from": "Alexandria"}, {"formula": "Sc6PdCu5", "space_group": "Cmmm", "share_of_atoms": 0.429, "formation_energy_eV_per_atom": -0.378, "structure_is_from": "Alexandria"}], "energy_above_that_mixture_meV_per_atom": 4}, "structure": {"cell": {"a": 6.538}, "sites": [["Sc", "8c", 0.25, 0.25, 0.25], ["Pd", "4a", 0, 0, 0], ["Cu", "4b", 0.5, 0.5, 0.5]], "relaxed_in": "r²SCAN", "before_relaxation": {"source": "a calculated one from the Alexandria database", "space_group": "Fm-3m", "cell": {"a": 6.581}, "sites": [["Sc", "8c", 0.25, 0.25, 0.25], ["Pd", "4a", 0, 0, 0], ["Cu", "4b", 0.5, 0.5, 0.5]]}}, "notes_on_the_results": {"notes": ["Another structure of this formula, one from Alexandria in space group P4/mmm, lies 2 meV per atom below the crystal, which counts as a tie, and has nearly the same volume.", "No lower state came from starting with parallel or opposed spins."]}, "run_times": {"relaxation_and_ground_state": ["The learned potential PET-MAD, first guess at the structure, which DFT may not use (4 atoms): 13 s on 4 vCPUs (AMD EPYC).", "r²SCAN single point, 10 runs: from 5 s (4 atoms, 8×8×8 k-mesh, light settings) to 13 s (8 atoms, 256 k-points, spin-polarised, light settings) on 4 vCPUs (AMD EPYC), summing to 83 s.", "r²SCAN relaxation, 2 runs (4 atoms): 8 s (8×8×8 k-mesh, 4 steps) and 12 s (15×15×15 k-mesh, 5 steps) on 4 vCPUs (AMD EPYC).", "r²SCAN single point with band energies (4 atoms, 9×9×9 k-mesh, bands at 108 k-points): 8 s on 4 vCPUs (AMD EPYC).", "Together these used 8.3 vCPU-minutes."]}}